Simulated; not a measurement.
{"formula": "La2Fe9Al", "space_group": "Cmmm", "property": "magnetic ground state among collinear orders", "method": {"name": "r²SCAN", "program": "dft", "known_error": "On metals of V to Ni other than oxides and halides in our tests, it told rightly whether a magnet has a net moment or is an antiferromagnet in 82 of 96, made strong magnets' net moments 14% too large on average, and gave moments to 13 of 22 that have no magnetic order. Its competing phases and elements may have used any of our builds. Put on one zero, their energies agreed within 0.13 meV per atom in nine of ten, but about one magnetic run in fifty ended in another state."}, "notes": ["The moments are spins alone, and a site's is that within a sphere whose radius is about 0.4 of its atom's shortest bond.", "A label such as Fe1 counts that element's sites, in the structure's order.", "Moments that are too large can reverse the polarisation's sign, as they do in iron.", "r²SCAN puts the magnetic metals Cr, Fe and Co too low in energy beside many of their compounds, so one that has been made can seem unstable, most of all where that element is among its competing phases.", "In our tests r²SCAN made most magnetic metals' net moments too large, a few by over half. A weak moment can be several times too large, and even a large one may not be real."], "caution": "Some of these results are doubtful; see the notes after them.", "values": {"magnetic_order": "ferromagnetic", "kind_of_order_is_decided_in_this_method": true, "net_moment_μB_per_formula_unit": 20.86, "magnetisation_T": 1.27, "site_moments_μB": {"La": -0.33, "Fe1": 2.8, "Fe2": 2.67, "Fe3": 2.64, "Fe4": 2.65, "Al": -0.16}, "spin_polarisation_at_fermi_level_percent": -65, "list_of_orders": [{"order": "parallel spins", "energy_meV_per_magnetic_atom": 0}, {"order": "spins opposed in none of the Fe2–Fe4 pairs at 2.48 Å, none of the Fe3–Fe4 pairs at 2.52 Å and half of the Fe1–Fe4 pairs at 2.54 Å", "energy_meV_per_magnetic_atom": 62}, {"order": "spins opposed in none of the Fe2–Fe4 pairs at 2.48 Å, half of the Fe3–Fe4 pairs at 2.52 Å and none of the Fe1–Fe4 pairs at 2.54 Å", "energy_meV_per_magnetic_atom": 66}, {"order": "spins opposed in all of the Fe2–Fe4 pairs at 2.48 Å, none of the Fe3–Fe4 pairs at 2.52 Å and none of the Fe1–Fe4 pairs at 2.54 Å", "energy_meV_per_magnetic_atom": 194}]}, "structure": {"cell": {"a": 5.184, "b": 9.181, "c": 8.042}, "sites": [["La", "4k", 0, 0, 0.2387], ["Fe", "2b", 0.5, 0, 0], ["Fe", "4e", 0.25, 0.25, 0], ["Fe", "4f", 0.25, 0.25, 0.5], ["Fe", "8n", 0, 0.3284, 0.247], ["Al", "2c", 0.5, 0, 0.5]], "relaxed_in": "r²SCAN", "starting_structure": "a guess, made by putting other elements into another crystal's structure, and relaxing or resizing it with learned potentials"}, "ground_state": {"method": "r²SCAN", "program": "dft", "energy_above_hull_meV_per_atom": 135}, "notes_on_the_results": {"notes": ["By their coarse meshes of k-points, the list's energies can be several meV off.", "The polarisation is averaged over about 0.1 eV, and is negative since it favours the minority spin.", "The opposed moments on La are too small to count in the order's name, and over 0.5 μB they would make it ferrimagnetic.", "This is the lowest state found from 23 collinear starts. The list's distances and energies, per Fe, are from rougher runs with fewer k-points, on the structure relaxed from parallel spins. With the two compared states relaxed and with the full k-points, the best other state lies 49 meV per Fe higher. The list leaves out further states, from +90 up."]}}